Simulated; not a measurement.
{"formula": "La5YIn4", "space_group": "P4/mmm", "property": "orbital make-up of the electronic states", "method": {"name": "r²SCAN, with Löwdin's projections of the states", "program": "our DFT code", "known_error": "In our tests on 61 crystals, our DFT code and VASP agreed within 0.05 eV on a centre and 1 point on a share nine times in ten, but another choice of orbitals often changes a share by 10 to 60% of itself, and typically moves a centre by 0.1 eV, or by 0.3 for an early metal's d and 0.7 for a metal's p."}, "notes": ["Our DFT code projects the states on free atoms' orbitals, made orthogonal by Löwdin's method, and our own script averages over energy, so counts and shares are approximate."], "caution": "The crystal's structure or ground state is in some doubt; see the notes after the results.", "structure": {"cell": {"a": 3.964, "c": 20.576}, "sites": [["La", "1a", 0, 0, 0], ["La", "2g", 0, 0, 0.1929], ["La", "2g", 0, 0, 0.3828], ["Y", "1d", 0.5, 0.5, 0.5], ["In", "2h", 0.5, 0.5, 0.096], ["In", "2h", 0.5, 0.5, 0.2902]], "relaxed_in": "r²SCAN", "starting_structure": "a calculated one from the Alexandria database"}, "values": {"filled_shells": null, "shares_at_the_fermi_level_percent": null}, "ground_state": {"method": "r²SCAN", "program": "our DFT code", "energy_above_hull_meV_per_atom": 81, "magnetic_order": "antiferromagnetic"}, "notes_on_the_results": {"notes": ["A run for this analysis departs from the ground state's: a moment differs by 0.34 μB. So one of the two isn't converged, or they are in different states. For that reason its figures, which follow, don't count as the crystal's values. Filled states per atom, of the shells that this analysis covers, with their centre, and in brackets their mean energies around the 10% and the 90% mark: La 5d, 2.2 electrons at −1.46 eV (−4.90 to −0.17); La 4f, 0.1 electrons at −0.80 eV (−2.87 to −0.09); Y 4d, 1.8 electrons at −0.64 eV (−1.75 to −0.07); In 5s, 1.2 electrons at −5.32 eV (−6.14 to −3.60); In 5p, 1.9 electrons at −1.44 eV (−3.35 to −0.33). Energies are from the Fermi level, and states are counted down to −12 eV, or −17 for La 5d, Y 4d, In 5s and In 5p. A shell may have gaps between its marks, and a little weight in a distant band can pull either one far out. The d shells of La and Y are wide enough to take in part of their neighbours' states, so their counts can be too high. The f shell of La is empty in the free atom, so what is counted in it is mixed in from other states, and depends much on the projection.", "A run for this analysis departs from the ground state's: a moment differs by 0.34 μB. So one of the two isn't converged, or they are in different states. For that reason its figures, which follow, don't count as the crystal's values. States at the Fermi level, per eV and per atom of each element: La 5d 0.695, La 4f 0.084, Y 4d 1.347, In 5s 0.038 and In 5p 0.321. So the states there are 48% La 5d, 6% La 4f, 19% Y 4d, 2% In 5s, 18% In 5p and 8% in other orbitals. The d shells of La and Y are wide enough to take in part of their neighbours' states, so their shares can be too high. The f shell of La is empty in the free atom, so its share depends much on the projection. All the states, of both spins, per eV and atom: 0.727 at the Fermi level. Below it they average 1.300 over 0.3 eV and 0.906 over 1.5 eV, and above it 0.675 and 1.261. Within 1.5 eV of the Fermi level, and averaged over about 0.1 eV, that density is highest (2.09) at the upper end of that range. It is lowest (0.64) at +0.20 eV.", "The remaining notes are on the crystal's structure and ground state.", "DFT often gives a metal weak moments that the real one lacks, so this one's may not be real."]}, "run_times": {"this_property": ["Our DFT code, r²SCAN single point with density of states, 4 runs (10 atoms, 1,156-point k-mesh for the density of states, spin-polarised): from 1.9 min (243 k-points) to 5.6 min (588 k-points) on 16 vCPUs, summing to 14 min."]}}